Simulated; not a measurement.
{"formula": "IrPt2Zn5", "space_group": "I4/mmm", "property": "electric field gradients and quadrupole couplings", "method": {"name": "r²SCAN", "program": "dft", "known_error": "These runs use's own PAW data, which differ from the ground state's."}, "notes": ["The gradients are for atoms at rest. Vzz is the tensor's principal value of largest size. A coupling is the size of eQVzz/h, for the isotope's tabulated quadrupole moment Q (Stone, IAEA, INDC(NDS)-0833, 2021). A site's number counts its element's sites in the structure's order.", "Spin–orbit coupling is left out, which can move the gradients at and beside Ir and Pt. In our tests it moved some heavy elements' by next to nothing, and Bi's in Bi₂Se₃ by over half.", "We haven't compared a gradient at Pt with measurement, so the known error doesn't cover it."], "caution": "Some of these results are doubtful; see the notes after them.", "values": {"sites": {"Ir": {"Vzz_1e21_V_per_m2": -10.4, "asymmetry": 0.0, "Vzz_axis": "along c (towards a neighbouring Pt)", "isotope": "191Ir", "quadrupole_coupling_size_MHz": 205, "highest_NQR_line_MHz": 102}, "Pt": {"Vzz_1e21_V_per_m2": -7.21, "asymmetry": 0.0}, "Zn1": {"Vzz_1e21_V_per_m2": -4.29, "asymmetry": 0.0, "isotope": "67Zn", "quadrupole_coupling_size_MHz": 12.6, "highest_NQR_line_MHz": 3.79}, "Zn2": {"Vzz_1e21_V_per_m2": -2.61, "asymmetry": 0.41, "isotope": "67Zn", "quadrupole_coupling_size_MHz": 7.7, "highest_NQR_line_MHz": 2.24}}}, "structure": {"cell": {"a": 4.442, "c": 11.321}, "sites": [["Ir", "2a", 0, 0, 0], ["Pt", "4e", 0, 0, 0.2534], ["Zn", "2b", 0, 0, 0.5], ["Zn", "8g", 0, 0.5, 0.1245]], "relaxed_in": "r²SCAN", "starting_structure": "a calculated one from the Alexandria database"}, "ground_state": {"method": "r²SCAN", "program": "dft", "energy_above_hull_meV_per_atom": 99, "magnetic_order": "none"}, "notes_on_the_results": {"notes": ["By Löwdin's projections in the DFT code, Ir's d orbitals hold 8.60 electrons, and dxy + dx²−y² − (dxz + dyz)/2 − dz² is +0.11, with z along the axis of Vzz. These counts move charge from anions to cations, so they compare only between sites with like neighbours, and to about 0.03 electron. A positive imbalance makes Vzz more positive, but uneven p orbitals, which aren't counted, often outweigh it.", "The gradient at Pt is what is left of large parts that cancel.", "The gradient at Ir is less sure than the known error says.", "At Pt, Zn1 and Zn2, a coarser mesh of k-points may change the gradient by up to a quarter, or by 0.04 × 10²¹ V/m² where it is small.", "The remaining notes are on the crystal's structure and ground state.", "Started from a learned potential's guess instead, DFT relaxes the crystal into another form, with space group I4/mmm and 13.95 Å³ per atom, which is 57 meV per atom lower, and which the energy above the hull doesn't count."]}, "run_times": {"this_property": ["r²SCAN single point with electric field gradients (8 atoms, 4,000 k-points): 74 s on 4 vCPUs (Intel Xeon).", "r²SCAN single point with electric field gradients on a coarser k-mesh as a check (8 atoms, 1,600 k-points): 42 s on 4 vCPUs (Intel Xeon).", "r²SCAN single point (8 atoms, 864 k-points): 60 s on 4 vCPUs (Intel Xeon).", "Together these used 12 vCPU-minutes."]}}